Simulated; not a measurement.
{"formula": "Sc5Mg2RuRh2", "space_group": "P4/mbm", "property": "Mössbauer parameters", "of": {"nucleus": "99Ru"}, "method": {"name": "r²SCAN", "program": "dft", "known_error": "In our tests its isomer shifts missed 11 measured ones by 0.06 mm/s on average, of a range of 1.9."}, "notes": ["The parameters are for atoms at rest. Velocities are for the γ ray of 89.4 keV. The coupling is eQVzz, for the excited level's tabulated quadrupole moment Q of +231 mb (Stone, IAEA, INDC(NDS)-0833, 2021).", "The isomer shift is against Ru metal, from the density at the nucleus by a straight line that is fitted to the measured shifts of 11 sites. Four of those are complex ions, which we calculated in salts of our own choice. We haven't compared this nucleus's calculated couplings with measured ones."], "structure": {"cell": {"a": 10.969, "c": 3.325}, "sites": [["Sc", "2c", 0, 0.5, 0.5], ["Sc", "8j", 0.0604, 0.1943, 0.5], ["Mg", "4g", 0.18, 0.68, 0], ["Ru", "2a", 0, 0, 0], ["Rh", "4g", 0.3696, 0.8696, 0]], "relaxed_in": "r²SCAN", "starting_structure": "a calculated one from the Alexandria database"}, "values": {"sites": {"Ru": {"isomer_shift_mm_per_s": 0.16, "quadrupole_coupling_mm_per_s": -0.71, "Vzz_1e21_V_per_m2": -9.11, "asymmetry": 0, "Vzz_axis": "along c"}}}, "ground_state": {"method": "r²SCAN", "program": "dft", "energy_above_hull_meV_per_atom": 87, "magnetic_order": "none"}, "notes_on_the_results": {"notes": ["By Löwdin's projections, Ru's d orbitals hold 7.66 electrons, and dxy + dx²−y² − (dxz + dyz)/2 − dz² is +0.05, with z along the axis of Vzz. These counts move charge from anions to cations, so they compare only between sites with like neighbours, and to about 0.03 electron. A positive imbalance makes Vzz more positive, but uneven p orbitals, which aren't counted, often outweigh it."]}, "run_times": {"this_property": ["r²SCAN single point with electric field gradients, 2 runs (20 atoms): 23 s (256 k-points) and 26 s (500 k-points) on 16 vCPUs (Intel Xeon).", "r²SCAN single point (20 atoms, 256 k-points): 28 s on 16 vCPUs (Intel Xeon).", "Together these used 21 vCPU-minutes."]}}